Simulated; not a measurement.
{"formula": "SmCrB4", "space_group": "Pbam", "property": "surface energy and work function", "of": {"face": "(0 1 0)", "termination": "2 B, with Sm at 0.41 Å beneath it as cut"}, "method": {"name": "r²SCAN on a slab", "program": "our DFT code", "known_error": "In our r²SCAN tests on four faces of Fe and Ni, work functions were 0.25 to 1.0 eV too low, and Fe's mean surface energy matched measurement; other magnets' are untested."}, "notes": ["The slab was started in the crystal's magnetic order, and no other was tried at the face.", "The surface stress is rough: in our test on one face of a metal, it went from 0.8 to 1.9 N/m with the mesh and the thickness.", "The moments are sizes, for each element's outermost atoms, however deep those lie. Each is within a sphere whose radius is about 0.4 of its atom's shortest bond, so a change in that bond at the face changes the value by that alone.", "The cut breaks 37.8 Sm–B (2.70 to 2.77 Å), 9.5 B–B (1.88 Å), 9.5 Sm–Cr (3.09 Å) and 9.5 Sm–Sm (3.78 Å) bonds per nm², for the two new faces together.", "The slab is bare and stoichiometric. A learned potential (PET-OMat) chose its cut and starting positions, from which r²SCAN relaxed it. A reconstruction may have been missed, and no other thickness was tried.", "The remaining notes are on the crystal's structure and ground state.", "Sm is calculated as trivalent, with its 4f electrons held in the core, so their moment and levels are left out. Its PAW file is pslibrary's, regenerated with an added f projector that was set by agreement with VASP.", "r²SCAN can give a metal moments that are too large, or that the real one lacks, and can choose the wrong order."], "structure": {"cell": {"a": 6.007, "b": 11.62, "c": 3.521}, "sites": [["Sm", "4g", 0.1228, 0.1515, 0], ["Cr", "4g", 0.1252, 0.4176, 0], ["B", "4h", 0.0254, 0.6894, 0.5], ["B", "4h", 0.112, 0.5457, 0.5], ["B", "4h", 0.14, 0.9675, 0.5], ["B", "4h", 0.2206, 0.8163, 0.5]], "relaxed_in": "r²SCAN", "starting_structure": "a calculated one from the Materials Project", "slab": {"atoms": 24, "thickness_A": 11.6, "surface_cell": {"a": 3.52, "b": 6.01, "gamma": 90.0}}}, "values": {"surface_energy_J_per_m2": 2.76, "work_function_eV": 3.88, "tensile_surface_stress_averaged_over_directions_N_per_m": 0.4, "outer_atoms_move_out_from_slab_middle_A": {"B": -0.15}, "moment_within_spheres_of_topmost_atoms_μB": {"Cr": 1.52}, "their_moment_within_spheres_in_the_crystal_μB": {"Cr": 1.77}}, "ground_state": {"method": "r²SCAN", "program": "our DFT code", "energy_above_hull_meV_per_atom": 0, "magnetic_order_without_4f_moments": "antiferromagnetic"}, "run_times": {"this_property": ["The learned potential PET-OMat, first guess at the structure, which DFT may not use (24 atoms): 10 s on 4 vCPUs (AMD EPYC).", "The learned potential PET-OMat, screening and relaxations of candidate slabs, 4 runs: from 59 s (at most 96 atoms, 1 face) to 4.3 min (at most 96 atoms, 12 faces) on 16 vCPUs (AMD EPYC), summing to 9.7 min.", "Our DFT code, r²SCAN relaxation in a fixed cell, 3 runs (spin-polarised, cell with vacuum): from 1.7 min (24 atoms, 66 k-points, 8 steps) to 8.9 min (120 atoms, 12 k-points, 5 steps) on 16 vCPUs (AMD EPYC), summing to 12 min.", "Our DFT code, r²SCAN single point, 6 runs (spin-polarised): from 56 s (24 atoms, 144 k-points, cell with vacuum) to 12 min (120 atoms, 30 k-points, cell with vacuum) on 16 vCPUs (AMD EPYC), summing to 22 min.", "Together these used 12 vCPU-hours.", "These runs were for 3 cuts of its faces together."]}}